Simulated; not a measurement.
{"formula": "HfS2", "space_group": "R-3m", "property": "point defect", "of": {"defect": "Ta on Hf's site"}, "method": {"name": "r²SCAN+rVV10 supercell at one k-point, searched from several starting structures in PBEsol, corrected for its size, and set against HSE06's band edges", "program": "VASP 6.6.1, with our DFT code for the band edges and the permittivity, and pydefect 0.10.1 for the correction", "known_error": "Twenty donors' levels were 0.15 eV from measured ones on average, but the seven deeper than 0.1 eV were 0.4 off and the worst 1.4; formation energies were 0.5 eV off for Schottky and Frenkel pairs, nearly all in halides, and a like calculation of neutral oxygen vacancies was 0.8 eV off."}, "notes": ["Charges from +1 to −1 were calculated, in a supercell of 48 atoms whose images lie 9.6 Å apart. There, at one mean-value k-point, away from Γ, VASP relaxed nine defect structures with PBEsol, and then, with r²SCAN+rVV10, the best at each charge that the defect held. A relaxation stops, often at its first step in the second functional, once it is predicted to gain under 4 meV more in the first or 8 meV in the second, and that gain is counted. One that runs out of steps may have up to 50 meV left. The size correction (after Kumagai and Oba) uses a static permittivity of 5 to 36 by axis.", "The remaining notes are on the crystal's structure and ground state.", "The gap in r²SCAN+rVV10 is typically 20 to 30% too narrow, by our tests."], "caution": "Some of these results are doubtful; see the notes after them.", "values": {"host_band_gap_eV": 1.82, "stable_charges": [1, 0], "further_charges_may_be_stable": true, "transition_levels": [{"charges": "+1/0", "above_valence_band_eV": null, "below_conduction_band_eV": null}], "formation_energy_with_fermi_level_at_valence_band_top_eV": {"+1": -0.67, "0": null, "-1": 2.61}, "formation_energy_with_fermi_level_in_mid_gap_eV": 0.24, "growth_for_these_energies": {"favours_the_defect": "most", "chemical_potentials_from_elements_at_0_K_eV": {"Ta": -2.59, "Hf": -4.37}, "in_equilibrium_with": ["solid TaS₂ from the Materials Project"]}, "unpaired_electrons": {"+1": 0, "0": 1}}, "structure": {"cell": {"a": 3.632, "c": 35.655}, "sites": [["Hf", "6c", 0, 0, 0.0824], ["S", "6c", 0, 0, 0.2106], ["S", "6c", 0, 0, 0.3755]], "relaxed_in": "r²SCAN+rVV10", "starting_structure": "a calculated one from the Alexandria database"}, "ground_state": {"method": "r²SCAN+rVV10", "program": "our DFT code", "energy_above_hull_meV_per_atom": 0, "magnetic_order": "none"}, "notes_on_the_results": {"notes": ["Aligned by the mean electrostatic potential, HSE06's valence-band top lies 0.31 eV below r²SCAN+rVV10's, and its conduction-band bottom 0.19 eV above r²SCAN+rVV10's, whose gap is 1.32 eV with the supercell's settings. These values leave out spin–orbit coupling, which hardly changes the ground state's gap. Unless it is said below, a deep level stays put while those edges move, so its depth changes by that edge's shift.", "It isn't known whether the defect can turn negative.", "At a charge of +1, it has 6 S at 2.45 to 2.49 Å, where Hf had 6 S at 2.54 Å. At a charge of 0 the defect has the localised electron. 47% of its orbital is on one Ta, with 17% in all on two Hf nearby. The Ta's 6 bonds to S, of 2.45 to 2.49 Å, change by between −0.01 and +0.04 Å. Farther out, two Hf at 3.64 Å move most, by 0.07 Å inwards.", "The following capture's numbers are only for information, and aren't settled, since the energy of one of its two charges isn't. At a charge of 0 the defect can capture a hole from the valence-band top, which frees 1.21 eV. The atoms then move, by 1.7 amu^½ Å in mass-weighted distance, and give 0.30 eV to phonons, so the emission peaks at 0.91 eV. Of that relaxation, 0.20 eV is the correction for the cell's size, mostly for the ions' polarisation beyond it. The motion and its forces are only those within the cell. By the forces that set off that motion, the phonons' mean energy is 30 meV, and so the Huang–Rhys factor is 9.9. That makes the band 0.22 eV wide at half its height in the cold, and 0.31 eV at 300 K. The two states' parabolas cross 0.70 eV up, which is the classical barrier to capture without light. Any error in HSE06's gap passes into these energies.", "Where Ta has a partly filled d or f shell, its levels are less sure, since r²SCAN misplaces such a shell. At a charge of −1 the extra electrons spread widely from each of the search's usual starting structures that settled in PBEsol, whose conduction band lies too low. So four distorted starting structures were relaxed again at a k-point where that band lies 0.15 eV higher. None gave a settled structure with those electrons localised in the gap. A DX centre isn't ruled out.", "At a charge of 0 the electron is loosely trapped. In our tests such ones came out up to 1.1 eV deeper than in HSE06, so that charge's energy and levels aren't settled.", "These numbers aren't settled, and are only for information. With the Fermi level at the valence-band top, the formation energy came out at 0.54 eV at a charge of 0. A localised carrier's energy is from an orbital of the distorted cell without it, and moves with its band edge from r²SCAN to HSE06. Counted from the valence-band top, the runs put the level (+1/0) at 1.21 eV.", "With the Fermi level less than 0.67 eV above the valence-band top its energy is below zero, so it would form until it had pushed the Fermi level back.", "At a charge of −1, where it isn't stable, the last carriers may be the band's own, which only so small a cell holds near the defect. Only the nearest neighbours are listed, so longer bonds may be left out."]}, "run_times": {"this_property": ["Our DFT code, r²SCAN single point, 2 runs (6 atoms): 6 s (100 k-points) and 9 s (338 k-points) on 4 vCPUs (AMD EPYC).", "Our DFT code, r²SCAN single point with band energies, 4 runs (6 atoms): from 6 s (100 k-points, bands at 39 k-points) to 9 s (100 k-points, bands at 61 k-points) on 4 vCPUs (AMD EPYC), summing to 29 s.", "Our DFT code, HSE06 single point with band energies, 2 runs (6 atoms, 128 k-points): 23 s (bands at 1 k-point) and 40 s (bands at 2 k-points) on 16 vCPUs (AMD EPYC).", "Our DFT code, r²SCAN DFPT Γ-point phonons, permittivity and Born charges with their ground state (6 atoms, 128 k-points, further k-points of its own for the field's response): 25 s on 16 vCPUs (AMD EPYC).", "pydefect, finite-size charge corrections, 14 runs: 2 to 4 s each on 4 vCPUs (AMD EPYC), summing to 41 s.", "Its runs, timed or not, include those on the perfect crystal, and any on an element, but not those behind its hull of competing phases."]}}